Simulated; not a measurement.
{"material": "amorphous SiO₂/largely crystalline HfO₂ with an oxide layer of 75% Pb and 25% Sr", "family": "dipole layers between amorphous silica and largely crystalline hafnia", "design": {"dopant": "Pb", "codopant": "Sr", "share": 25}, "added_cations_1e14_per_cm2": {"Pb": 5.44, "Sr": 1.81}, "method": "Learned potentials made this structure. NEP89 quenched the two films, and PET-MAD relaxed them, and then, with every mass set to 25 u, melted the middle of the stack at 5000 K, held it at 3200 K for 4.5 ps, cooled it to 1400 K in 9 ps and then to 100 K, and relaxed it. r²SCAN at 500 eV (PAW, Γ point, dipole correction) then relaxed it for up to 12 steps, towards 0.12 eV/Å. Atoms tagged 0 stayed where the potentials put them, and those tagged 2 moved as one body. The undoped stacks' and crystalline oxides' values were calculated beforehand in the DFT code, with the same PAW files. A threshold shift is the vacuum step of a blank, which is the same stack with a layer of HfO₂, less this stack's.", "check_against_measurements": "This method missed its check: for six elements, differences between mean shifts were 0.32 V off, where 0.25 was allowed and predicting no change gives 0.44. That supports a large change's direction, and not its size. The other quantities are unchecked. No measured shift was compared for Pb. Measured with Sr alone, in other stacks: the most negative of five caps of unknown dose (Kirsch et al., Applied Physics Letters, 2008), whose shifts were 0.25 to 0.6 V in size (Sivasubramani et al., VLSI Symposium 2007).", "limits": "There is no silicon channel, gate metal or fixed charge, and the layer was put at the interface by hand. The potentials have no explicit long-range electrostatics. PET-MAD's energies favour large dipoles more than r²SCAN's do, so it probably exaggerates differences between layers. The slab's free faces can set its gap. The melt's height is fixed by an assumed volume for each oxide, which the added thickness mostly repeats.", "note": "This is one small glass. Its step scatters from glass to glass by 0.6 to 1.2 V, depending on the layer, so only the mean of many is a prediction. A state's shares are as the DFT code divides it among the atoms, and another division would give other shares.", "zero_of_the_shifts": "The blank only adds HfO₂ to HfO₂, which should shift nothing, yet its vacuum step lies 0.26 ± 0.05 V from that of the stack with no layer, for an unknown cause. So the zero of these shifts is unsure by about that much, and those from the blank were mostly more negative than the measured ones.", "threshold_shift_of_all_cells_V": {"mean": -1.01, "standard_error": 0.082, "cells": 128, "mean_from_the_stack_with_no_layer": -0.745}, "r2SCAN": {"vacuum_step_hafnia_less_silica_eV": -0.125, "slab_gap_eV": 2.856, "highest_filled_state_shares": {"Si": 0.02, "O": 0.75, "Hf": 0.01, "Sr": 0.0, "Pb": 0.21}, "lowest_empty_state_shares": {"Si": 0.02, "O": 0.37, "Hf": 0.0, "Sr": 0.01, "Pb": 0.6}, "threshold_shift_V": -2.277, "largest_force_left_eV_per_angstrom": 0.116, "dopants": {"Pb": {"effective_coordination_number": 3.56, "oxygen_bond_angstrom": 2.377, "share_of_its_oxygens_on_Si": 0.78, "share_of_its_oxygens_on_Hf": 0.39}, "Sr": {"effective_coordination_number": 5.29, "oxygen_bond_angstrom": 2.522, "share_of_its_oxygens_on_Si": 0.7, "share_of_its_oxygens_on_Hf": 0.4}}, "Si_O_Si_bridges": 40, "oxygens_on_one_Si": 16, "O_O_bonds": 0}, "structure_from_the_learned_potentials": {"cell_angstrom": [10.5, 10.5, 29.0], "elements": "Si O O O O O Si Si Si O O Si O O O O Si O Si O O Si Si O O O Si O O Si O O Si Si O Si O Si O O Si Si Si O O O O O Si O O O O O O O O O Si O O O Si O Si O Si O O O Si O Hf Hf Hf O O O O O O O O O O O O Hf Hf Hf O O Hf Hf Hf O Hf Hf O Hf Hf O O O O O Hf O O O Hf Hf O Hf O O O Hf O Hf O O O O O O O O Hf O O O O O O Hf Hf Hf O Hf O O O O Sr Pb Sr O Pb O Pb Pb O O Pb O Pb O O O", "tags": "1110001011101001010110000001010001111000110010010101001010110110100101012222112221122111111211222121212111221111211122122111122222122121222111221111111111111111", "positions_angstrom": [[9.284, 5.317, 11.272], [9.013, 5.392, 9.652], [4.175, 0.413, 9.359], [1.648, 9.165, 5.408], [3.771, 7.743, 5.031], [7.476, 1.032, 5.672], [4.33, 1.146, 15.622], [8.667, 5.42, 8.085], [6.869, 6.508, 15.504], [1.682, 9.107, 10.866], [4.452, 10.147, 14.988], [5.131, 8.196, 5.818], [1.114, 5.486, 13.994], [7.151, 5.95, 7.965], [3.136, 3.356, 6.974], [5.832, 6.759, 11.384], [9.757, 3.975, 6.062], [8.394, 6.471, 12.061], [4.71, 3.02, 6.946], [3.873, 2.716, 10.813], [2.012, 4.055, 9.311], [0.182, 9.459, 6.024], [2.316, 7.725, 5.727], [6.136, 0.165, 7.694], [9.752, 8.157, 5.687], [8.655, 4.036, 7.251], [6.038, 0.501, 6.134], [6.851, 5.275, 16.558], [9.465, 2.635, 5.257], [2.354, 3.391, 10.799], [4.958, 1.707, 6.008], [1.26, 6.576, 5.308], [10.224, 6.617, 5.872], [2.92, 8.141, 11.132], [4.317, 2.224, 14.394], [4.779, 1.906, 9.798], [2.713, 4.689, 20.276], [5.891, 5.716, 6.976], [1.317, 1.88, 8.275], [0.708, 3.971, 6.779], [5.752, 10.42, 9.231], [6.936, 6.825, 12.621], [0.189, 0.71, 8.434], [9.818, 6.382, 7.444], [0.297, 5.955, 11.453], [0.458, 9.828, 7.6], [9.933, 0.17, 5.309], [6.244, 1.213, 10.192], [9.016, 1.282, 6.025], [2.504, 4.568, 11.873], [6.062, 6.858, 5.802], [10.215, 0.279, 9.894], [9.345, 1.273, 7.646], [4.539, 5.926, 7.867], [3.48, 7.513, 9.708], [2.402, 7.455, 7.337], [5.796, 1.404, 16.412], [9.585, 5.311, 5.134], [1.574, 5.739, 12.486], [8.996, 3.905, 11.852], [4.741, 8.423, 7.388], [4.229, 8.943, 11.724], [9.708, 0.993, 14.909], [5.104, 2.772, 8.49], [5.708, 8.402, 11.376], [5.697, 9.625, 5.311], [1.774, 3.389, 7.844], [1.379, 2.26, 11.355], [5.662, 4.224, 6.376], [8.175, 7.405, 15.154], [3.788, 7.325, 8.144], [6.21, 9.053, 9.961], [4.414, 4.565, 23.53], [7.914, 9.818, 23.548], [6.163, 1.901, 22.433], [7.914, 0.786, 22.155], [2.646, 7.454, 20.376], [7.889, 10.108, 18.047], [6.165, 8.524, 23.917], [4.415, 3.312, 21.945], [7.917, 8.567, 21.962], [7.857, 2.167, 18.338], [2.508, 7.071, 12.272], [6.161, 5.713, 23.962], [6.16, 0.467, 23.969], [8.314, 1.523, 14.175], [4.424, 2.134, 18.526], [2.678, 6.118, 18.87], [4.433, 8.872, 19.846], [6.003, 6.262, 18.276], [6.121, 7.407, 20.186], [4.414, 0.785, 22.148], [9.861, 6.204, 18.39], [0.954, 3.519, 19.83], [4.413, 9.82, 23.544], [0.913, 0.786, 22.148], [0.913, 4.567, 23.535], [7.921, 3.398, 19.881], [4.416, 8.565, 21.961], [6.152, 0.919, 18.5], [7.912, 4.565, 23.533], [0.947, 2.254, 18.291], [2.664, 0.47, 23.966], [9.704, 2.138, 20.249], [6.192, 9.955, 19.971], [6.384, 4.674, 19.559], [2.665, 7.155, 22.442], [9.66, 3.273, 23.908], [4.281, 4.987, 18.255], [4.407, 10.091, 18.092], [4.476, 3.59, 19.82], [0.885, 8.874, 19.816], [9.667, 8.526, 23.918], [7.921, 8.719, 19.73], [1.173, 4.891, 18.282], [7.965, 7.159, 18.341], [7.914, 6.041, 22.15], [9.663, 1.904, 22.437], [0.461, 1.686, 14.096], [9.665, 7.156, 22.443], [2.665, 5.714, 23.963], [2.686, 9.957, 20.011], [9.514, 4.628, 19.6], [9.714, 7.433, 20.264], [2.596, 2.176, 20.27], [2.665, 3.274, 23.9], [0.909, 3.313, 21.951], [9.665, 0.469, 23.969], [2.664, 1.902, 22.431], [7.913, 3.314, 21.948], [4.265, 7.463, 18.38], [9.663, 5.714, 23.963], [0.915, 6.038, 22.149], [9.744, 1.533, 16.441], [0.914, 8.564, 21.961], [9.667, 0.903, 18.426], [0.914, 9.82, 23.544], [6.164, 7.156, 22.441], [6.162, 3.272, 23.902], [2.641, 0.934, 18.507], [6.179, 2.177, 20.318], [1.027, 7.448, 18.324], [4.415, 6.038, 22.144], [2.664, 8.526, 23.915], [9.494, 1.722, 11.856], [2.452, 1.073, 13.084], [0.839, 3.559, 16.029], [5.783, 7.478, 16.272], [3.717, 8.537, 16.216], [0.907, 10.231, 18.224], [10.338, 8.512, 9.96], [10.485, 7.28, 15.128], [9.908, 5.658, 16.512], [6.421, 6.052, 13.952], [7.407, 9.635, 15.336], [2.937, 1.281, 16.47], [6.637, 3.007, 14.912], [6.778, 8.518, 12.645], [9.642, 9.882, 14.822], [9.592, 9.932, 19.944]]}, "structure_after_r2SCAN": {"cell_angstrom": [10.5, 10.5, 29.0], "elements": "Si O O O O O Si Si Si O O Si O O O O Si O Si O O Si Si O O O Si O O Si O O Si Si O Si O Si O O Si Si Si O O O O O Si O O O O O O O O O Si O O O Si O Si O Si O O O Si O Hf Hf Hf O O O O O O O O O O O O Hf Hf Hf O O Hf Hf Hf O Hf Hf O Hf Hf O O O O O Hf O O O Hf Hf O Hf O O O Hf O Hf O O O O O O O O Hf O O O O O O Hf Hf Hf O Hf O O O O Sr Pb Sr O Pb O Pb Pb O O Pb O Pb O O O", "tags": "1110001011101001010110000001010001111000110010010101001010110110100101012222112221122111111211222121212111221111211122122111122222122121222111221111111111111111", "positions_angstrom": [[9.343, 5.364, 11.253], [9.048, 5.322, 9.635], [4.206, 0.439, 9.391], [1.648, 9.165, 5.408], [3.771, 7.743, 5.031], [7.476, 1.032, 5.672], [4.495, 1.249, 15.311], [8.667, 5.42, 8.085], [6.966, 6.539, 15.252], [1.738, 9.194, 10.78], [4.616, 10.243, 14.692], [5.131, 8.196, 5.818], [1.228, 5.433, 13.877], [7.151, 5.95, 7.965], [3.136, 3.356, 6.974], [5.922, 6.792, 11.261], [9.757, 3.975, 6.062], [8.507, 6.628, 11.906], [4.71, 3.02, 6.946], [3.944, 2.768, 10.813], [2.062, 4.108, 9.262], [0.182, 9.459, 6.024], [2.316, 7.725, 5.727], [6.136, 0.165, 7.694], [9.752, 8.157, 5.687], [8.655, 4.036, 7.251], [6.038, 0.501, 6.134], [7.007, 5.344, 16.334], [9.465, 2.635, 5.257], [2.455, 3.498, 10.752], [4.958, 1.707, 6.008], [1.26, 6.576, 5.308], [10.224, 6.617, 5.872], [2.948, 8.207, 11.093], [4.5, 2.296, 14.059], [4.822, 1.928, 9.811], [2.826, 4.886, 19.961], [5.891, 5.716, 6.976], [1.317, 1.88, 8.275], [0.708, 3.971, 6.779], [5.78, 10.454, 9.233], [7.034, 6.884, 12.502], [0.189, 0.71, 8.434], [9.818, 6.382, 7.444], [0.383, 5.94, 11.365], [0.458, 9.828, 7.6], [9.933, 0.17, 5.309], [6.291, 1.245, 10.179], [9.016, 1.282, 6.025], [2.695, 4.732, 11.734], [6.062, 6.858, 5.802], [10.218, 0.29, 9.892], [9.345, 1.273, 7.646], [4.539, 5.926, 7.867], [3.488, 7.508, 9.702], [2.402, 7.455, 7.337], [5.943, 1.524, 16.106], [9.585, 5.311, 5.134], [1.672, 5.784, 12.401], [8.967, 4.028, 11.963], [4.741, 8.423, 7.388], [4.28, 8.978, 11.653], [9.816, 1.014, 14.732], [5.104, 2.772, 8.49], [5.75, 8.419, 11.304], [5.697, 9.625, 5.311], [1.774, 3.389, 7.844], [1.437, 2.419, 11.308], [5.662, 4.224, 6.376], [8.213, 7.456, 14.765], [3.788, 7.325, 8.144], [6.259, 9.078, 9.898], [4.546, 4.765, 23.202], [8.046, 10.018, 23.22], [6.296, 2.101, 22.105], [8.046, 0.986, 21.828], [2.768, 7.653, 20.044], [7.999, 10.271, 17.732], [6.298, 8.723, 23.589], [4.547, 3.512, 21.617], [8.05, 8.767, 21.635], [7.977, 2.339, 18.035], [2.496, 7.192, 12.261], [6.294, 5.912, 23.635], [6.293, 0.667, 23.641], [8.415, 1.434, 13.938], [4.554, 2.314, 18.186], [2.801, 6.296, 18.554], [4.556, 9.054, 19.533], [6.124, 6.427, 18.0], [6.254, 7.593, 19.868], [4.546, 0.985, 21.82], [9.986, 6.405, 18.102], [1.078, 3.708, 19.508], [4.546, 10.019, 23.217], [1.046, 0.986, 21.821], [1.046, 4.767, 23.207], [8.041, 3.589, 19.563], [4.548, 8.765, 21.634], [6.281, 1.105, 18.21], [8.045, 4.765, 23.206], [1.084, 2.437, 17.972], [2.796, 0.669, 23.638], [9.839, 2.332, 19.925], [6.313, 10.143, 19.664], [6.499, 4.853, 19.273], [2.798, 7.355, 22.114], [9.793, 3.473, 23.58], [4.4, 5.16, 17.947], [4.535, 10.247, 17.766], [4.588, 3.763, 19.498], [1.022, 9.06, 19.491], [9.799, 8.726, 23.591], [8.044, 8.904, 19.417], [1.283, 5.082, 17.962], [8.087, 7.354, 18.023], [8.047, 6.241, 21.822], [9.795, 2.104, 22.109], [0.55, 1.643, 13.859], [9.798, 7.356, 22.115], [2.798, 5.914, 23.635], [2.821, 10.16, 19.686], [9.634, 4.812, 19.28], [9.848, 7.623, 19.934], [2.741, 2.377, 19.931], [2.797, 3.474, 23.573], [1.042, 3.513, 21.623], [9.797, 0.668, 23.642], [2.796, 2.102, 22.104], [8.046, 3.513, 21.62], [4.396, 7.638, 18.077], [9.796, 5.914, 23.635], [1.048, 6.238, 21.821], [9.826, 1.743, 16.174], [1.046, 8.764, 21.633], [9.803, 1.092, 18.148], [1.046, 10.02, 23.216], [6.297, 7.356, 22.114], [6.295, 3.471, 23.574], [2.771, 1.116, 18.183], [6.299, 2.363, 19.992], [1.154, 7.642, 17.992], [4.548, 6.238, 21.816], [2.796, 8.726, 23.587], [9.587, 1.844, 11.759], [2.57, 1.08, 12.927], [0.86, 3.755, 15.76], [5.881, 7.522, 15.992], [3.812, 8.677, 15.947], [1.036, 10.42, 17.912], [10.361, 8.527, 9.992], [10.5, 7.422, 14.78], [9.97, 5.872, 16.221], [6.482, 5.998, 13.74], [7.48, 9.718, 15.242], [3.086, 1.398, 16.124], [6.804, 3.078, 14.589], [6.817, 8.561, 12.554], [9.776, 9.904, 14.864], [9.717, 10.117, 19.627]]}, "run_times": ["melt and quench of 2 cells with the learned potential PET-MAD, 64 runs (160 atoms): 2,044 to 4,398 s each on 4 vCPUs (AMD EPYC, Intel Xeon).", "r²SCAN relaxation, 128 runs (160 atoms): 132 to 1,260 s each on 16 vCPUs (AMD EPYC, Intel Xeon).", "HSE06 single point, 4 runs (160 atoms): 402 to 963 s each on 16 vCPUs (AMD EPYC, Intel Xeon)."]}